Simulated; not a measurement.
{"title": "CCl₄ breaking its C–Cl bond, on bare Cu(111)", "sort": "an etchant's dissociation", "process": "chemical etching, by neutral molecules or atoms in a vacuum, with no ions, light or solvent", "equation": "the surface + CCl₄(g) → CCl₃ (on 3 Cu) + Cl (on 3 Cu), where the CCl₃ is held only through its Cl, with no bond from its C to the surface", "notation": "A star marks an atom that is bound to the rest of the solid, a dot a dangling bond, and (g) one molecule or atom in the gas.", "surface": "bare Cu(111).", "molecules": ["CCl₄, carbon tetrachloride"], "series": [{"series": "A molecule breaks one of its bonds on a bare surface (the surface: bare Cu(111))", "what_changes": "the etchant", "here": "CCl₄"}, {"series": "A molecule breaks one of its bonds on a bare surface (the etchant: CCl₄)", "what_changes": "the surface and its site", "here": "bare Cu(111)"}], "method": {"slab": "The slab was cut from the bulk crystal, with 4 atomic layers. The lowest 2 are held at the bulk's places. For this record DFT relaxed all but the 32 held atoms of the slab's 64 (Cu₆₄), in a periodic cell of 10.07 by 10.07 Å at 120° (0.88 nm²) that is 25 Å high.", "dft": "Plane-wave PAW DFT, with a cutoff of 510 eV (around which the plane waves fade out), a 4×4 mesh of k-points shifted from Γ by 0.5 and 0.5 of a step, Gaussian smearing of 0.2 eV and a dipole correction. Each gas is one molecule in a box, at the same cutoff. Structures were converged on r²SCAN+rVV10's own forces, to 0.03 eV/Å unless a doubt says otherwise, by our optimiser, in which a learned potential only chooses the next point. Each energy is then a single point with a search for lower electronic states, magnetic ones included. The values in rev-vdW-DF2 and RPBE are such single points on r²SCAN+rVV10's structures, and not those methods' own minima or saddles. RPBE has no dispersion term, so can put a state that dispersion binds, as it does a large adsorbed molecule, far too high.", "search": "Paths were searched with the potential PET-MAD (PET-MAD-S 1.6, learned from r²SCAN without spin), with D3(BJ) added. From 2 choices of reacting atoms it relaxed 142 poses with the bonds half made, tried to climb from 23 of them to saddles, and drove the bonds from 10 other starts, and found 18 paths, repeats included. The choices were of these sorts: with only Cl drawn to Cu; with Cl drawn to Cu and C to Cu. 5 of the lowest paths were then tried in DFT. The record gives one that runs downhill from the gas if there is one, and otherwise the lowest, preferring those without side reactions. Each saddle has a negative curvature in DFT, and was followed down on both sides. A lower path, or another reaction altogether, may exist. Any barrier between the gas and the path's start wasn't searched for in DFT. Beside those counts, a second search from 40 new starts, with another learned potential, offered DFT two further paths. The lowest product was sought from poses of the whole gas, and then by 628 relaxations in another learned potential, with the fragments set down at random sites or as in like cases' products. DFT relaxed 3 of the forms that those searches gave. The times that are listed leave out those searches' runs on the potentials.", "zero_point_terms": "They are harmonic, from the vibrations of 6 atoms at and around the reacting bonds, with all the others held.", "warnings": "The optimiser's points go through the program's interface for dynamics, which can warn of a trajectory's energy whenever the search jumps to an unrelated structure. A real change of electronic state at a given structure shows against its single point, and is then listed as a doubt."}, "known_errors": ["This sort of step hasn't been checked against measurements. Where 17 saddles from the same search were set against experiments, mostly for small molecules on silicon and metals, r²SCAN+rVV10's energy from the gas was off by 0.38 eV on average (70% of their mean size), and too low in 16. In a related check of 14 measured bonds of H, O, Cl and I atoms to metals, r²SCAN+rVV10 overbound by a mean 12% (28% in the four with a halogen), where RPBE erred by 5%.", "In a random 44 steps with a whole barrier, a harder search from another seed moved that by a mean 0.04 eV (3%), and lowered no highest saddle by over 0.05 eV, but in two it found only a barrier 0.3 or 0.5 eV (5 or 48%) higher. Of eight with a partial or stray path, it lowered one by 1.05 eV (75% of those barriers' mean). Of 11 with no barrier, it gave a saddle in one. ", "Energies are electronic ones, extrapolated to no smearing, with no zero-point, thermal or entropy terms and no spin–orbit coupling. They hold for this slab and coverage, and the slab's size wasn't varied for this case."], "reacting_bonds": {"mechanism_searched": "One C–Cl bond parts. The halves were drawn towards open atoms of the surface, but are free to end anywhere, or to part further.", "site_and_mechanism": "with only Cl drawn to Cu", "bonds_to_break": ["Cl66–C65"], "pairs_that_the_search_drew_together": ["Cu49–Cl66"]}, "outcome": "One saddle was found on the path. The lowest product found with no other bond of the gas parted is another form of CCl₃ (on 3 Cu) + Cl (on 3 Cu).", "values": [{"quantity": "barrier", "definition": "The energy of the saddle less that of the path's start.", "eV": {"r²SCAN+rVV10": 0.06, "rev-vdW-DF2": 0.09, "RPBE": 0.17}, "agreement": "The slab's 2 methods with dispersion span 0.03 eV.", "zero_point_term_to_add_eV": {"r²SCAN+rVV10": -0.02}}, {"quantity": "saddle's energy from the gas", "definition": "The energy of the saddle less that of the reactants apart. It's negative where the saddle lies below the gas's level.", "eV": {"r²SCAN+rVV10": -0.5, "rev-vdW-DF2": -0.26, "RPBE": 0.77}, "agreement": "The slab's 2 methods with dispersion agree on the sign, and span 0.24 eV, or 48% of r²SCAN+rVV10's value. RPBE, without dispersion, has the opposite sign to r²SCAN+rVV10.", "zero_point_term_to_add_eV": {"r²SCAN+rVV10": -0.03}}, {"quantity": "reverse barrier", "definition": "The energy of the saddle less that of the path's end.", "eV": {"r²SCAN+rVV10": 1.38, "rev-vdW-DF2": 0.93, "RPBE": 0.54}, "agreement": "The slab's 2 methods with dispersion span 0.45 eV, or 33% of r²SCAN+rVV10's value.", "zero_point_term_to_add_eV": {"r²SCAN+rVV10": 0.02}}, {"quantity": "largest rise", "definition": "Each method's own largest rise from one state to a later one, between the reactants and the products, among the states that it calculated. In r²SCAN+rVV10 it's from the path's start to the saddle.", "eV": {"r²SCAN+rVV10": 0.06, "rev-vdW-DF2": 0.09, "RPBE": 0.77}, "agreement": "The slab's 2 methods with dispersion span 0.03 eV.", "zero_point_term_to_add_eV": {"r²SCAN+rVV10": -0.02}}, {"quantity": "adsorption energy", "definition": "The energy of the path's start less that of the reactants apart. It's negative where the gas binds, before it reacts. Only places near the reacting sites were searched.", "eV": {"r²SCAN+rVV10": -0.56, "rev-vdW-DF2": -0.35, "RPBE": 0.6}, "agreement": "The slab's 2 methods with dispersion agree on the sign, and span 0.21 eV, or 38% of r²SCAN+rVV10's value. RPBE, without dispersion, has the opposite sign to r²SCAN+rVV10.", "zero_point_term_to_add_eV": {"r²SCAN+rVV10": 0.0}}, {"quantity": "reaction energy", "definition": "The energy of the path's end less that of the reactants apart. It's negative where the step releases energy. The product is the minimum in which this path ends, and may not be the lowest.", "eV": {"r²SCAN+rVV10": -1.88, "rev-vdW-DF2": -1.18, "RPBE": 0.23}, "agreement": "The slab's 2 methods with dispersion agree on the sign, and span 0.70 eV, or 37% of r²SCAN+rVV10's value. RPBE, without dispersion, has the opposite sign to r²SCAN+rVV10.", "zero_point_term_to_add_eV": {"r²SCAN+rVV10": -0.05}}, {"quantity": "reaction energy to the lowest product found", "definition": "The energy of the same bond's splitting, to the lowest product of a separate search over sites and conformers, which a learned potential proposed and DFT relaxed. No path to that product was calculated. This case's series take this value. In it C65 is bonded to Cl69, Cl68, Cl67 and Cu51; Cl66 is bonded to Cu61, Cu49 and Cu64.", "eV": {"r²SCAN+rVV10": -2.56, "rev-vdW-DF2": -1.88, "RPBE": -0.45}, "agreement": "The slab's 2 methods with dispersion agree on the sign, and span 0.68 eV, or 27% of r²SCAN+rVV10's value. RPBE, without dispersion, has the same sign as r²SCAN+rVV10."}], "rate_constants": {"about": "log₁₀ of rates in s⁻¹ over one saddle at one site, by harmonic transition-state theory. Each takes its method's energies, and r²SCAN+rVV10's quantum vibrations of the atoms that the zero-point terms cover, with those under 50 cm⁻¹ raised to that. The spread is that of the methods with dispersion. It isn't the whole error, since tunnelling, other paths, anharmonic motion and the other atoms' entropy are left out. None is given where a barrier is too low for the theory, or from a molecule that the method binds by under 3kT. They haven't been checked against measurements, and aren't rates of growth or etching.", "tables": [{"of": "From the gas over the saddle. It's for a free site and an ideal gas at 1 Torr, and holds while adsorbed molecules mostly desorb again. None is given where they would mostly fill the site.", "rates": [{"celsius": 250, "log10_per_second": {"r²SCAN+rVV10": null, "rev-vdW-DF2": 4.5, "RPBE": -5.4}}, {"celsius": 600, "log10_per_second": {"r²SCAN+rVV10": null, "rev-vdW-DF2": 3.9, "RPBE": -2.0}}]}, {"of": "From the path's start over the saddle. The molecule can desorb instead, so this doesn't rank gases by how readily they react.", "rates": [{"celsius": 25, "log10_per_second": {"r²SCAN+rVV10": 11.8, "rev-vdW-DF2": 11.3, "RPBE": null}, "spread_in_decades": 0.5}, {"celsius": 250, "log10_per_second": {"r²SCAN+rVV10": null, "rev-vdW-DF2": 11.9, "RPBE": null}}, {"celsius": 600, "log10_per_second": {"r²SCAN+rVV10": null, "rev-vdW-DF2": 12.3, "RPBE": null}}]}, {"of": "Backwards from the path's end over the saddle.", "rates": [{"celsius": 25, "log10_per_second": {"r²SCAN+rVV10": -10.8, "rev-vdW-DF2": -3.2, "RPBE": 3.3}, "spread_in_decades": 7.6}, {"celsius": 250, "log10_per_second": {"r²SCAN+rVV10": -0.7, "rev-vdW-DF2": 3.7, "RPBE": 7.4}, "spread_in_decades": 4.4}, {"celsius": 600, "log10_per_second": {"r²SCAN+rVV10": 4.7, "rev-vdW-DF2": 7.3, "RPBE": 9.6}, "spread_in_decades": 2.6}]}]}, "notes": ["In the potential, 7 of the 18 paths that were found reached the product with no saddle."], "states": {"about": "All of these are r²SCAN+rVV10's, unless a key names another method. An atom's number is its place in the cell, and a bonded neighbour is any atom within about 1.3 times the sum of the covalent radii, which at a saddle can be a mere contact. Energies count from the surface before the step, with any arriving gas far away. An imaginary wavenumber is from DFT's curvature along a direction that the optimiser's model gave, so its size is a lower limit. Where a molecule has no bound empty level, its LUMO is a state of its box. A d band's centre is taken from 10 eV below the Fermi level to 5 eV above. The dipole is the whole cell's, and is positive where its positive end is on top.", "in_order": [{"state": "the surface before the step", "is": "a minimum", "bonded_neighbours_Å": {"Cu49": "9 Cu at 2.50 to 2.52"}, "bader_charges_e": {"Cu49": -0.03}, "work_function_eV": 4.93, "d_band_centres_from_the_fermi_level_eV": {"Cu49": -2.64}, "dipole_e_Å": 0.0}, {"state": "the arriving gas", "is": "a molecule of CCl₄", "lengths_Å": {"Cl66–C65": 1.77}, "bonded_neighbours_Å": {"C65": "Cl67 1.77, Cl68 1.77, Cl66 1.77, Cl69 1.77", "Cl66": "C65 1.77"}, "bader_charges_e": {"C65": 0.54, "Cl66": -0.13}, "homo_lumo_gap_eV": {"r²SCAN+rVV10": 5.31}}, {"state": "the path's start", "is": "a minimum", "energy_eV": -0.56, "lengths_Å": {"Cl66–C65": 1.8, "Cu49–Cl66": 2.71}, "bonded_neighbours_Å": {"Cu49": "9 Cu at 2.51 to 2.54", "C65": "Cl69 1.76, Cl67 1.78, Cl68 1.78, Cl66 1.80", "Cl66": "C65 1.80"}, "bader_charges_e": {"Cu49": 0.04, "C65": 0.51, "Cl66": -0.16, "sum over the atoms from the gas": -0.06}, "work_function_eV": 4.25, "dipole_e_Å": 0.34}, {"state": "the saddle", "is": "a saddle", "energy_eV": -0.5, "lengths_Å": {"Cl66–C65": 2.08, "Cu49–Cl66": 2.28}, "imaginary_wavenumber_per_cm": 160, "bonded_neighbours_Å": {"Cu49": "Cl66 2.28, 9 Cu at 2.49 to 2.55", "C65": "Cl69 1.73, Cl67 1.75, Cl68 1.75, Cl66 2.08", "Cl66": "C65 2.08, Cu49 2.28"}, "bader_charges_e": {"Cu49": 0.11, "C65": 0.45, "Cl66": -0.31, "sum over the atoms from the gas": -0.26}, "work_function_eV": 4.34, "dipole_e_Å": 0.29}, {"state": "the path's end", "is": "a minimum", "energy_eV": -1.88, "lengths_Å": {"Cl66–C65": 4.56, "Cu49–Cl66": 2.37}, "bonded_neighbours_Å": {"Cu49": "Cl66 2.37, 9 Cu at 2.46 to 2.57", "C65": "Cl68 1.85, Cl67 1.85, Cl69 1.85", "Cl66": "Cu52 2.36, Cu53 2.36, Cu49 2.37"}, "bader_charges_e": {"Cu49": 0.15, "C65": 0.25, "Cl66": -0.54, "sum over the atoms from the gas": -1.06}, "work_function_eV": 5.24, "dipole_e_Å": -0.14, "other_bonds_since_the_reactants": "Cu50–Cl68, Cu52–Cl66, Cu53–Cl66, Cu61–Cl67 and Cu62–Cl69 formed"}]}, "structures": {"about": "Positions in Å of the reacting groups and the atoms that hold them, with the vacuum along +z. The minima and saddles are r²SCAN+rVV10's. The slab is periodic in its plane, so two bonded atoms may be printed a cell apart.", "the path's start": "Cu49 0.00 5.81 12.17; Cu50 -1.27 8.02 12.15; Cu52 1.26 3.63 12.13; Cu53 2.52 5.82 12.13; Cu61 -2.54 5.81 12.15; Cu62 -3.80 8.01 12.12; C65 -1.20 6.56 15.60; Cl66 0.17 5.66 14.87; Cl67 -2.73 5.79 15.11; Cl68 -1.17 8.24 15.00; Cl69 -1.05 6.54 17.36", "the saddle": "Cu49 -0.01 5.82 12.17; Cu50 -1.28 8.02 12.15; Cu52 1.27 3.62 12.14; Cu53 2.53 5.81 12.14; Cu61 -2.55 5.82 12.15; Cu62 -3.80 8.01 12.13; C65 -1.01 6.39 15.54; Cl66 0.47 5.52 14.38; Cl67 -2.50 5.57 15.11; Cl68 -1.06 8.07 15.08; Cl69 -0.56 6.15 17.20", "the path's end": "Cu49 -0.02 5.82 12.16; Cu50 -1.24 8.03 12.18; Cu52 1.25 3.59 12.18; Cu53 2.55 5.84 12.18; Cu61 -2.54 5.78 12.19; Cu62 -3.81 8.02 12.19; C65 -2.51 7.27 15.32; Cl66 1.26 5.08 14.00; Cl67 -2.52 5.58 14.56; Cl68 -1.05 8.12 14.56; Cl69 -3.98 8.11 14.58"}, "run_times": ["search for the step's paths with the learned potential PET-MAD and D3(BJ) (69 atoms): 1,221 s on 16 vCPUs (AMD EPYC).", "starts for a second search with the learned potential PET-MAD and D3(BJ) (69 atoms): 267 s on 8 vCPUs (AMD EPYC).", "searches for saddles and their ends with a learned potential, and not DFT (69 atoms): 21 s on one shared H100.", "single points on a second search's paths with the learned potential PET-MAD and D3(BJ) (69 atoms): 59 s on 4 vCPUs (AMD EPYC).", "r²SCAN+rVV10 relaxation, with the learned potential PET-MAD choosing the steps, 5 runs (64 to 69 atoms): 75 to 385 s each on 16 vCPUs (AMD EPYC, AMD EPYC 9755, Intel Xeon Platinum 8488C).", "r²SCAN+rVV10 single point, with a search for lower electronic states, 8 runs (64 to 69 atoms): 476 to 1,158 s each on 16 vCPUs (AMD EPYC, AMD EPYC 9755, Intel Xeon, Intel Xeon 6975P-C).", "r²SCAN+rVV10 relaxation of a molecule in the DFT code, with the learned potential PET-MAD choosing the steps (5 atoms): 13 s on 8 vCPUs (AMD EPYC).", "r²SCAN+rVV10 single point of a molecule in the DFT code, with a search for lower electronic states (5 atoms): 16 s on 8 vCPUs (AMD EPYC).", "r²SCAN+rVV10 search for saddles and their ends in the DFT code, with the learned potential PET-MAD choosing the steps (69 atoms): 6,737 s on 16 vCPUs (AMD EPYC).", "rev-vdW-DF2 single point, with a search for lower electronic states, 2 runs (64 to 69 atoms): 332 to 499 s each on 16 vCPUs (AMD EPYC, AMD EPYC 9755).", "RPBE single point, with a search for lower electronic states, 2 runs (64 to 69 atoms): 217 to 435 s each on 16 vCPUs (AMD EPYC, AMD EPYC 9755).", "rev-vdW-DF2 single point of a molecule in the DFT code, with a search for lower electronic states (5 atoms): 15 s on 8 vCPUs (AMD EPYC).", "RPBE single point of a molecule in the DFT code, with a search for lower electronic states (5 atoms): 16 s on 8 vCPUs (Intel Xeon).", "rev-vdW-DF2 single points on 3 structures in the DFT code, with a search for lower electronic states (69 atoms): 1,271 s on 16 vCPUs (AMD EPYC).", "RPBE single points on 3 structures in the DFT code, with a search for lower electronic states (69 atoms): 1,025 s on 16 vCPUs (AMD EPYC).", "r²SCAN+rVV10 force constants by finite differences in the DFT code, 4 runs (64 to 69 atoms): 253 to 1,536 s each on 16 vCPUs (AMD EPYC, Intel Xeon).", "r²SCAN+rVV10 force constants by finite differences in the DFT code (5 atoms): 65 s on 8 vCPUs (AMD EPYC)."]}